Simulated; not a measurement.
{"formula": "CaMnAl4SiO3(PO4)3(OH)5", "space_group": "C2/m", "property": "relaxed structure and formation energy", "method": {"name": "r²SCAN+U (U = 1.7 eV on Mn)", "program": "dft", "known_error": "On oxides and halides with a U in our tests, it missed measured formation enthalpies by 0.03 eV per atom and volumes by 1% on average. Its competing phases and elements may have used any of our builds. Put on one zero, their energies agreed within 0.13 meV per atom in nine of ten, but about one magnetic run in fifty ended in another state."}, "notes": ["A learned potential took the relaxation's first steps, and DFT finished it. No distortion of lower symmetry was looked for, except any that an order of spins or orbitals brings, so the crystal may be unstable against one.", "The hull is built from a list of measured and predicted phases of these elements, in the same method. Most of those were relaxed by a learned potential and then loosely by DFT, which in a few left the potential's cell as it was.", "The energies of the metals with a U, and of O₂, F₂ and Cl₂, each have a shift that is fitted to measured formation enthalpies.", "A label such as Al1 counts that element's sites, in the structure's order.", "Our list of phases has no other structure of this formula, so none was compared.", "In our tests on oxides of divalent Mn or Ni, the gap in r²SCAN with a U was mostly too narrow, by up to 1.8 eV.", "r²SCAN+U can choose the wrong magnetic order, or give one to a crystal that really has none."], "structure": {"cell": {"a": 17.171, "b": 11.471, "c": 7.319, "beta": 113.78}, "sites": [["Ca", "4g", 0, 0.2424, 0], ["Mn", "4i", 0.2134, 0, 0.9474], ["Al", "8j", 0.1176, 0.3714, 0.7707], ["Al", "8j", 0.1322, 0.1337, 0.4978], ["H", "4i", 0.173, 0, 0.3024], ["H", "4i", 0.31, 0, 0.6263], ["H", "4i", 0.3614, 0, 0.9374], ["H", "8j", 0.046, 0.2903, 0.4536], ["Si", "4i", 0.4479, 0, 0.6628], ["P", "4i", 0.0337, 0, 0.7669], ["P", "8j", 0.2097, 0.2457, 0.194], ["O", "4i", 0.0929, 0, 0.6462], ["O", "4i", 0.0957, 0, 0.9849], ["O", "4i", 0.1776, 0, 0.4383], ["O", "4i", 0.3473, 0, 0.0564], ["O", "4i", 0.3674, 0, 0.7298], ["O", "4i", 0.4056, 0, 0.418], ["O", "8j", 0.0043, 0.3835, 0.7548], ["O", "8j", 0.0228, 0.1094, 0.2828], ["O", "8j", 0.0885, 0.2585, 0.5779], ["O", "8j", 0.1384, 0.2684, 0.9863], ["O", "8j", 0.1639, 0.2241, 0.3307], ["O", "8j", 0.2306, 0.1474, 0.7391], ["O", "8j", 0.2376, 0.3617, 0.8151]], "relaxed_in": "r²SCAN+U (U = 1.7 eV on Mn)", "before_relaxation": {"source": "a calculated one from the Materials Project", "space_group": "C2/m", "cell": {"a": 17.342, "b": 11.586, "c": 7.397, "beta": 113.5}, "sites": [["Ca", "4g", 0, 0.2434, 0], ["Mn", "4i", 0.2145, 0, 0.9472], ["Al", "8j", 0.1184, 0.371, 0.7685], ["Al", "8j", 0.1314, 0.1332, 0.4972], ["H", "4i", 0.1793, 0, 0.3103], ["H", "4i", 0.3142, 0, 0.6407], ["H", "4i", 0.3643, 0, 0.9453], ["H", "8j", 0.0471, 0.2926, 0.4527], ["Si", "4i", 0.4496, 0, 0.6648], ["P", "4i", 0.0341, 0, 0.7666], ["P", "8j", 0.2093, 0.2464, 0.1954], ["O", "4i", 0.0933, 0, 0.6451], ["O", "4i", 0.0965, 0, 0.9825], ["O", "4i", 0.1777, 0, 0.4401], ["O", "4i", 0.3481, 0, 0.0621], ["O", "4i", 0.3719, 0, 0.742], ["O", "4i", 0.4051, 0, 0.4212], ["O", "8j", 0.0049, 0.3825, 0.7525], ["O", "8j", 0.0222, 0.1092, 0.2821], ["O", "8j", 0.0885, 0.2588, 0.577], ["O", "8j", 0.139, 0.2705, 0.9884], ["O", "8j", 0.1625, 0.2248, 0.3294], ["O", "8j", 0.2306, 0.1474, 0.7373], ["O", "8j", 0.2383, 0.3615, 0.8129]]}}, "values": {"formation_energy_eV_per_atom": -2.642, "energy_above_hull_meV_per_atom": 0, "band_gap_eV": 5.16, "gap_is_direct": true, "least_direct_gap_eV": 5.16, "density_g_per_cm3": 3.27, "volume_Å3_per_atom": 9.42, "magnetic_order": "antiferromagnetic", "kind_of_order_is_decided_in_this_method": true, "net_moment_μB_per_formula_unit": 0.0, "dimensions_of_bonding": 3, "is_polar": false, "nearest_neighbours_Å": {"H–O": 0.97, "P–O": 1.52, "Si–O": 1.63, "Al–O": 1.82, "Mn–O": 2.11, "Ca–O": 2.44}, "neighbours": {"Ca": "8 O (4 at 2.44, 2 at 2.47 and 2 at 2.89 Å) [2 more O at 3.25 Å]", "Mn": "7 O at 2.11 to 2.37 Å", "Al1 and Al2": "6 O at 1.82 to 2.14 Å [AlO₆ octahedron, uneven bonds, angles 77 to 100°]", "H1 and H2": "1 O at 0.97 Å, facing 1 O at 2.13 to 2.16 Å (O–H···O 150 to 171°)", "H3": "1 O at 0.99 Å, facing 1 O at 1.56 Å (O–H···O 171°)", "H4": "1 O at 0.98 Å, facing 1 O at 1.78 Å (O–H···O 161°)", "Si": "4 O (2 at 1.63 and 2 at 1.64 Å) [SiO₄ tetrahedron, angles 106 to 112°]", "P1 and P2": "4 O at 1.52 to 1.59 Å", "O1": "1 P at 1.59 Å, 2 Al at 2.14 Å and 1 Mn at 2.34 Å", "O2": "1 P at 1.52 Å and 1 Mn at 2.15 Å (P–O–Mn 99°)", "O3 and O9": "1 H at 0.97 to 0.98 Å and 2 Al at 1.82 to 1.85 Å (Al–O–Al 112 to 142°)", "O4": "1 H at 0.99 Å, 2 Al at 1.88 Å (Al–O–Al 104°) and 1 Mn at 2.11 Å", "O5": "1 H at 0.97 Å and 1 Si at 1.64 Å", "O6": "1 Si at 1.64 Å and 2 Al at 1.95 Å", "O7": "1 Si at 1.63 Å, 1 Al at 1.91 Å (Si–O–Al 120°) and 1 Ca at 2.44 Å", "O8 and O10": "1 P at 1.54 Å, 1 Al at 1.89 to 1.92 Å (P–O–Al 129 to 138°) and 1 Ca at 2.44 to 2.47 Å", "O11": "1 P at 1.52 Å, 1 Al at 1.85 Å (P–O–Al 154°) and 1 Ca at 2.89 Å", "O12 and O13": "1 P at 1.55 Å, 1 Al at 1.89 to 1.96 Å (P–O–Al 126 to 129°) and 1 Mn at 2.25 to 2.37 Å"}, "shortest_distances_of_other_pairs_Å": {"Al–Al": 2.95, "Al–Si": 3.07, "Mn–Al": 3.17, "Ca–Al": 3.44, "Si–Si": 3.51, "Ca–Si": 3.72}, "lowest_mixture_of_other_formulas": [{"formula": "Al2(PO4)(OH)3", "space_group": "C2/m", "share_of_atoms": 0.557, "formation_energy_eV_per_atom": -2.429, "structure_is_from": "the Materials Project"}, {"formula": "MnAlO(PO4)", "space_group": "P2_1/c", "share_of_atoms": 0.16, "formation_energy_eV_per_atom": -2.773, "structure_is_by_analogy": true}, {"formula": "Ca5(PO4)3(OH)", "space_group": "P6_3", "share_of_atoms": 0.126, "formation_energy_eV_per_atom": -3.139, "structure_is_from": "the Materials Project"}, {"formula": "SiO2", "space_group": "P3_221", "share_of_atoms": 0.086, "formation_energy_eV_per_atom": -3.12, "structure_is_from": "the Materials Project"}, {"formula": "Mn3(PO4)2", "space_group": "P2_1/c", "share_of_atoms": 0.037, "formation_energy_eV_per_atom": -2.431, "structure_is_from": "the Materials Project"}, {"formula": "AlO(OH)", "space_group": "Pnma", "share_of_atoms": 0.034, "formation_energy_eV_per_atom": -2.572, "structure_is_from": "the Materials Project"}], "energy_above_that_mixture_meV_per_atom": -5}, "notes_on_the_results": {"notes": ["Through its 8 O, Ca shares edges with 4 Al and 2 P, and corners with 2 Si and 2 P. Through its 7 O, Mn shares edges with 4 Al and 1 P, and corners with 4 P. Through its 6 O, Al1 shares edges with 1 Ca, 1 Mn and 1 Al, and corners with 1 Al (Al–O–Al 142°), 2 Si and 2 P. Through its 6 O, Al2 shares edges with 1 Ca, 1 Mn and 1 Al, and corners with 1 Al (Al–O–Al 142°) and 4 P. Through its 4 O, Si shares corners with 2 Ca and 4 Al. Through its 4 O, P1 shares an edge with 1 Mn, and corners with 2 Ca and 4 Al. Through its 4 O, P2 shares an edge with 1 Ca, and corners with 2 Mn and 4 Al.", "The formation energy is relative to fcc Ca, Mn's fitted energy, fcc Al, H₂ molecules, diamond Si, black P (measured enthalpies usually start from red P or else from white P, which lies higher) and O₂'s fitted energy.", "The relaxed crystal is itself among the listed phases, one from the Materials Project, and the Materials Project or the COD lists a sample in its space group.", "Occupations of the d shells' natural orbitals, out of 1 for each spin, with U = 1.7 eV on Mn: Mn, majority 1.00 × 4, 0.99 and minority 0.08, 0.06, 0.04, 0.03, 0.02.", "The band gap is direct, at Γ."]}, "run_times": {"relaxation_and_ground_state": ["The learned potential PET-OMat, first guess at the structure, which DFT may not use (70 atoms): 26 s on 4 vCPUs (AMD EPYC).", "r²SCAN+U single point, 19 runs (spin-polarised): from 13 s (70 atoms, 24 k-points, light settings) to 65 s (70 atoms, 72 k-points) on 16 vCPUs (AMD EPYC), summing to 9.6 min.", "r²SCAN+U relaxation (70 atoms, 18 k-points, spin-polarised, 8 steps): 51 s on 16 vCPUs (AMD EPYC).", "r²SCAN+U single point with band energies, 2 runs (70 atoms, 72 k-points, spin-polarised): 2.0 min (bands at 6 k-points) and 2.4 min (bands at 35 k-points) on 16 vCPUs.", "Together these used 4.0 vCPU-hours."]}}